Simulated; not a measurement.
{"reaction": "[Fe(C₂H₈N₂)₂(H₂O)₂]³⁺ + C₂H₈N₂ ⇌ [Fe(C₂H₈N₂)₃]³⁺ + 2 H₂O", "what": "Binding of C₂H₈N₂, to give Fe(III) with 3 × ethylenediamine, at a net charge of +3", "ligand": {"name": "ethylenediamine", "as_a_neutral_molecule": "C₂H₈N₂", "SMILES_without_its_movable_protons,_and_with_its_donors_numbered": "[NH2:1]CC[NH2:2]"}, "about": "An equilibrium in water at 25 °C and infinite dilution, of the sort that decides what wet etches, cleans and polishes dissolve and keep in solution. A complex here has one central atom, and is given in its lowest form found, with whatever number of bound waters that has. Ions and ligands are crossed to fill series, so many of these species would really precipitate, polymerise or react further, or form too slowly to be seen, and none of that is considered.", "series": ["Binding of C₂H₈N₂, to give M(III) with 3 × ethylenediamine, at a net charge of +3", "Binding of L, with a charge of 0, to give Fe(III) with 3 × L, at a net charge of +3", "Binding of C₂H₈N₂, to give Fe(III) with n × ethylenediamine, at a net charge of +3"], "method": {"solvent": "There are two models of the water, both inside a continuum. The fuller one gives each solute 12 explicit outer waters, beyond any that are bound to its centre. The other has no outer waters. The continuum has no hydrogen bonds, and hydrates small or highly charged ions too weakly, so without outer waters a reaction that neutralises charge is often too favourable by many powers of ten.", "structures": "The learned potential OrbMol-v2, with a cheap continuum and corrections from DFT, searched the number of bound waters, the donors, the protons' places, the shape and the conformation. The lowest forms were then relaxed in B3LYP-D4 by PySCF, in C-PCM water with SMD's radii, with def2-SVP on H to F, def2-TZVP on heavier atoms (less the main groups' f functions), and diffuse functions on N, chalcogens and halogens. They were ranked by their free energy in ωB97M-V, the main method, less 8 kJ/mol for each bound water, which is our estimate of its gain from outer waters. The lowest was given outer waters, as were any close second and any likely form with one or two more bound waters, which may last only among outer ones. The lowest of those was then taken, by that method and the potential's vibrations, or by DFT's own where those were in doubt. It's used in every method. The model with no outer waters uses the form from which that cluster was begun, which needn't be its own lowest. Except under its clusters, a species is described below as it is with no outer waters.", "outer_waters": "The learned potential searched about 250 arrangements of the outer waters on that form, and B3LYP-D4 relaxed the whole of the likeliest cluster in which the solute keeps its protons and ligands. Its vibrations are from one-sided differences of DFT's forces, less the potential's estimate of their anharmonic error. A solute X has the chemical potential of X(H₂O)₁₂, less that of (H₂O)₁₂ at a twelfth of the liquid's concentration. One minimum so stands for the liquid's many arrangements. Bound waters may come off as it relaxes, which leaves more than 12 outer ones, and those further ones are subtracted at water's own chemical potential. The solute's conformation isn't searched again among the waters, so it may keep an inner hydrogen bond that they would really open. A free ligand, or an ion with only water's ligands, usually has the mean of two or three independent searches. Any CCSD(T) value with outer waters is ωB97M-V's, plus what CCSD(T) changes in the reaction without them, in which each proton is for this counted as H₃O⁺ less H₂O. There is none if a species has another form among the waters.", "free_energies": "All methods share the terms for nuclear motion: a rigid rotor with B3LYP-D4's unscaled harmonic vibrations, from differences of its forces, with Grimme's free-rotor entropy for modes under about 100 cm⁻¹. Small imaginary wavenumbers, which waters' nearly free turns often give, count as real. The terms include the spin's multiplicity and the symmetry number, which for a complex and its clusters is that of its donors on the nearest ideal polyhedron, halved if it's chiral and its ligand isn't. A linear complex has the whole molecule's, if that is larger. Other forms, conformers and orbital degeneracy aren't counted. Solutes are at 1 mol/L, and water is the pure liquid.", "stand_ins": "So it searched again, with a closed-shell element standing in for the centre, for the forms of [Fe(C₂H₈N₂)₂(H₂O)₂]³⁺, and for the forms of [Fe(C₂H₈N₂)₃]³⁺. DFT relaxed both results with the real element, and the second was taken if it was clearly lower or a new form.", "energies": "Final energies are single points by PySCF, in the def2-TZVPD basis with density fitting, in SMD's continuum of water at 25 °C, with SMD18's radii for Br and I and at least 2 Å for each metal. Elements past Kr have def2's scalar-relativistic core potentials, and there is no other relativity, no spin–orbit coupling and no counterpoise correction. The second continuum is C-PCM, with 1.2 times the van der Waals radii (1.32 Å for H, and at least 2.4 Å for metals) and no surface tensions. The values in a vacuum are on the same structures. There most ions with two or more negative charges don't bind their last electrons, which only the basis holds in. Open shells are unrestricted. Several fillings of the centre's open shell were tried where its levels lie close.", "water": "With outer waters, a water molecule's chemical potential is the step from (H₂O)₁₂ to (H₂O)₁₃, by the means of about 16 searches of each. Without them, it's that of one molecule in the continuum, at 55.34 mol/L.", "properties": "Charges, spins and Wiberg's bond orders are of ωB97M-V's orbitals in SMD, in intrinsic atomic orbitals that are built on the free atoms' Hartree–Fock orbitals. The frontier levels are that calculation's too, where the lowest empty one is often a diffuse state, and the dipole is about the centre of mass.", "tests": "Of 464 species that were searched again with twice the starts, 13 came out over 14 kJ/mol lower with outer waters, which is 2.5 powers of ten in a constant, and 13 as much higher. The largest fall was 25 kJ/mol. Of 925 searches of outer waters on ions that had several, 1 ended over 25 kJ/mol above their middle one, or the lower of two. Such a stray is left out, but wouldn't be noticed in a complex with a ligand, which nearly always has only one. In 189 reactions with no outer waters, ωB97M-V/def2-QZVPPD was 2.9 kJ/mol from the main method on average (4.2% of their free energies' mean size). In 189 reactions with no outer waters, ωB97M-V by Psi4 was 0.9 kJ/mol from the main method on average (1.3% of their free energies' mean size).", "runs": "The runs below include those on rival forms, whose warnings needn't apply to the forms that are used."}, "doubts": ["Some of these results are doubtful; see the notes after them."], "results": [{"model": "with 12 outer waters", "equation": "[Fe(C₂H₈N₂)₂(H₂O)₂]³⁺ + C₂H₈N₂ ⇌ [Fe(C₂H₈N₂)₃]³⁺ + 2 H₂O", "known_error": "Against 553 binding constants that were measured, or follow from measured constants, ωB97M-V's values with 12 outer waters were 2.5 powers of ten off on average (50% of their mean size), with a mean error of +1.8. The other methods' average misses were: PBE0-D3(BJ) 3.3, r²SCAN-D4 2.9, CCSD(T) 2.5 (on 131). Between like-charged cases that differ only in the ion or the ligand, the 2741 changes were off by 67% of their measured mean size, and 92% of the 1754 of a power of ten or more had the right sign. Within one oxidation state, the 2708 changes were off by 67% of their measured mean size, and 92% of the 1736 of a power of ten or more had the right sign. The check of ωB97M-V, whose marks were 2 powers of ten, 50% and 85%, was missed. For the 172 with a ligand that we class, like this one, as binding by two donors, the mean error was +2.3, with a standard deviation of 1.8. For the 19 with this ion, the mean error was +2.4, with a standard deviation of 4.2. For the 21 with this ligand, the mean error was +2.8, with a standard deviation of 1.6. Too few have this case's charges to give an error for those.", "scatter": "Independent searches of one solute's outer waters scatter by about 6 kJ/mol, which here is a standard deviation of about 1.5 in the value.", "log₁₀ K of binding": {"ωB97M-V": 12.6, "PBE0-D3(BJ)": 12.6, "r²SCAN-D4": 10.6}, "agreement": "The 3 methods agree in sign, and span 2.0, or 16% of ωB97M-V's value. They share the structures and the model of the water, whose errors aren't in that spread."}, {"model": "with no outer waters", "equation": "[Fe(C₂H₈N₂)₂(H₂O)₂]³⁺ + C₂H₈N₂ ⇌ [Fe(C₂H₈N₂)₃]³⁺ + 2 H₂O", "known_error": "Against 553 binding constants that were measured, or follow from measured constants, ωB97M-V's values with no outer waters were 9.3 powers of ten off on average (185% of their mean size), with a mean error of +9.3. The other methods' average misses were: PBE0-D3(BJ) 10.0, r²SCAN-D4 10.1, LC-ωPBE-D3(BJ) 10.4, CCSD(T) 9.1 (on 188). Between like-charged cases that differ only in the ion or the ligand, the 2741 changes were off by 121% of their measured mean size, and 93% of the 1754 of a power of ten or more had the right sign. Within one oxidation state, the 2708 changes were off by 120% of their measured mean size, and 93% of the 1736 of a power of ten or more had the right sign. The check of ωB97M-V, whose marks were 2 powers of ten, 50% and 85%, was missed. For the 172 with a ligand that we class, like this one, as binding by two donors, the mean error was +9.8, with a standard deviation of 4.6. For the 19 with this ion, the mean error was +18.2, with a standard deviation of 9.7. For the 21 with this ligand, the mean error was +5.5, with a standard deviation of 1.2. Too few have this case's charges to give an error for those.", "log₁₀ K of binding": {"ωB97M-V": 19.0, "PBE0-D3(BJ)": 20.5, "r²SCAN-D4": 19.2, "LC-ωPBE-D3(BJ)": 22.1}, "agreement": "The 4 methods agree in sign, and span 3.1, or 16% of ωB97M-V's value. They share the structures and the model of the water, whose errors aren't in that spread.", "in_another_continuum": {"ωB97M-V in C-PCM": 22.1}}], "free_energy's_parts_kJ_per_mol": {"ωB97M-V energy in a vacuum": -183.0, "ωB97M-V SMD solvation": 70.3, "B3LYP-D4 nuclear motion, with spin and symmetry": 4.2, "total with no outer waters": -108.5, "ωB97M-V change to the model with outer waters": 36.7, "total with 12 outer waters": -71.9}, "species": [{"species": "[Fe(C₂H₈N₂)₂(H₂O)₂]³⁺", "spin": "doublet", "spins_tried": ["sextet", "doublet"], "ωB97M-V_⟨S²⟩": 0.778, "coordination_number": 6, "shape": "octahedral", "opposite_each_other": ["H₂O and amine N of C₂H₈N₂", "H₂O and amine N of C₂H₈N₂", "amine N of C₂H₈N₂ and amine N of C₂H₈N₂"], "bonds_to_the_centre": [{"donor": "amine N of C₂H₈N₂", "B3LYP-D4_lengths_Å": [1.974, 1.98, 2.004, 2.005], "ωB97M-V_bond_orders": [0.47, 0.47, 0.4, 0.4]}, {"donor": "H₂O", "B3LYP-D4_lengths_Å": [1.97, 2.002], "ωB97M-V_bond_orders": [0.3, 0.27]}], "ωB97M-V_charges_e": {"Fe": 1.38, "C₂H₈N₂, on average": 0.62, "H₂O, on average": 0.19}, "ωB97M-V_spin_on_the_centre": 1.09, "most_positive_proton": {"on": "O", "ωB97M-V_charge_e": 0.452, "B3LYP-D4_bond_length_Å": 0.973}, "ωB97M-V_levels_eV": {"highest filled": -11.535, "lowest empty": -0.861}, "ωB97M-V_dipole_D": 4.74, "ωB97M-V_SMD_solvation_energy_kJ_per_mol": -1779.6, "B3LYP-D4_zero_point_energy_kJ_per_mol": 756.0, "symmetry_number": 1.0, "searched": {"relaxations by the learned potential": 2112, "constitutions ranked by DFT": 120, "forms that DFT began to relax": 47}, "other_forms": [{"form": "[Fe(C₂H₉N₂)₂(OH)₂(H₂O)₂]³⁺", "spin": "sextet", "shape": "octahedral", "donors": {"amine N of C₂H₉N₂": 2, "OH": 2, "H₂O": 2}, "the_ligands'_movable_protons_are_on": {"amine N": 2}, "free_energy_above_it_with_no_outer_waters_kJ_per_mol": {"ωB97M-V": -6.9, "PBE0-D3(BJ)": -40.2, "r²SCAN-D4": -22.0, "LC-ωPBE-D3(BJ)": 13.5}}, {"form": "[Fe(C₂H₈N₂)(C₂H₉N₂)(OH)(H₂O)₂]³⁺", "spin": "sextet", "shape": "octahedral", "donors": {"amine N of C₂H₈N₂": 2, "amine N of C₂H₉N₂": 1, "H₂O": 2, "OH": 1}, "the_ligands'_movable_protons_are_on": {"amine N": 1}, "free_energy_above_it_with_no_outer_waters_kJ_per_mol": {"ωB97M-V": -4.2, "PBE0-D3(BJ)": -36.9, "r²SCAN-D4": -8.5, "LC-ωPBE-D3(BJ)": 12.6}}, {"form": "[Fe(C₂H₈N₂)₂(H₂O)₂]³⁺", "spin": "doublet", "shape": "octahedral", "donors": {"amine N of C₂H₈N₂": 4, "H₂O": 2}, "free_energy_above_it_with_no_outer_waters_kJ_per_mol": {"ωB97M-V": -0.1, "PBE0-D3(BJ)": -0.5, "r²SCAN-D4": -0.4, "LC-ωPBE-D3(BJ)": -0.1}}], "forms_compared_with_outer_waters": {"about": "Each is from its own search, and as DFT left it. Their free energies are by ωB97M-V and the learned potential's vibrations, and are unsure by about 10 kJ/mol. ", "forms": [{"form": "[Fe(C₂H₈N₂)₂(H₂O)₂]³⁺", "spin": "doublet", "shape": "octahedral", "donors": {"amine N of C₂H₈N₂": 4, "H₂O": 2}, "free_energy_kJ_per_mol": 0}, {"form": "[Fe(C₂H₈N₂)(C₂H₉N₂)(OH)(H₂O)₂]³⁺", "spin": "sextet", "shape": "octahedral", "donors": {"amine N of C₂H₈N₂": 2, "amine N of C₂H₉N₂": 1, "H₂O": 2, "OH": 1}, "the_ligands'_movable_protons_are_on": {"amine N": 1}, "free_energy_kJ_per_mol": 23}, {"form": "[Fe(C₂H₉N₂)₂(OH)₂(H₂O)₂]³⁺", "spin": "sextet", "shape": "octahedral", "donors": {"amine N of C₂H₉N₂": 2, "OH": 2, "H₂O": 2}, "the_ligands'_movable_protons_are_on": {"amine N": 2}, "free_energy_kJ_per_mol": 26}]}, "its_clusters_with_outer_waters": [{"hydrogen_bonds_given_to_the_outer_waters": 10, "hydrogen_bonds_taken_from_them": 1, "ωB97M-V_charge_on_them_e": 0.54, "B3LYP-D4_bonds_to_the_centre_Å": {"amine N of C₂H₈N₂": [1.982, 1.989, 2.003, 2.006], "H₂O": [1.959, 1.97]}, "ωB97M-V_chemical_potential_less_that_with_no_outer_waters_kJ_per_mol": -51.0}]}, {"species": "C₂H₈N₂", "spin": "singlet", "most_positive_proton": {"on": "N", "ωB97M-V_charge_e": 0.289, "B3LYP-D4_bond_length_Å": 1.022}, "ωB97M-V_most_negative_donor's_charge_e": -0.72, "ωB97M-V_levels_eV": {"highest filled": -8.885, "lowest empty": 1.43}, "ωB97M-V_dipole_D": 0.48, "ωB97M-V_SMD_solvation_energy_kJ_per_mol": -39.3, "B3LYP-D4_zero_point_energy_kJ_per_mol": 288.7, "symmetry_number": 2, "searched": {"relaxations by the learned potential": 132, "constitutions ranked by DFT": 1, "forms that DFT began to relax": 5}, "its_clusters_with_outer_waters": [{"hydrogen_bonds_given_to_the_outer_waters": 0, "hydrogen_bonds_taken_from_them": 2, "ωB97M-V_charge_on_them_e": -0.24, "ωB97M-V_chemical_potential_less_that_with_no_outer_waters_kJ_per_mol": 13.5}, {"hydrogen_bonds_given_to_the_outer_waters": 1, "hydrogen_bonds_taken_from_them": 2, "ωB97M-V_charge_on_them_e": -0.2, "ωB97M-V_chemical_potential_less_that_with_no_outer_waters_kJ_per_mol": 15.6}, {"hydrogen_bonds_given_to_the_outer_waters": 1, "hydrogen_bonds_taken_from_them": 2, "ωB97M-V_charge_on_them_e": -0.24, "ωB97M-V_chemical_potential_less_that_with_no_outer_waters_kJ_per_mol": 13.2}]}, {"species": "[Fe(C₂H₈N₂)₃]³⁺", "spin": "doublet", "spins_tried": ["sextet", "doublet"], "ωB97M-V_⟨S²⟩": 0.77, "coordination_number": 6, "shape": "octahedral", "bonds_to_the_centre": [{"donor": "amine N of C₂H₈N₂", "B3LYP-D4_lengths_Å": [2.011, 2.012, 2.012, 2.013, 2.014, 2.014], "ωB97M-V_bond_orders": [0.39, 0.39, 0.39, 0.39, 0.39, 0.39]}], "ωB97M-V_charges_e": {"Fe": 1.32, "C₂H₈N₂, on average": 0.56}, "ωB97M-V_spin_on_the_centre": 1.11, "most_positive_proton": {"on": "N", "ωB97M-V_charge_e": 0.348, "B3LYP-D4_bond_length_Å": 1.026}, "ωB97M-V_levels_eV": {"highest filled": -11.214, "lowest empty": -0.538}, "ωB97M-V_dipole_D": 0.1, "ωB97M-V_SMD_solvation_energy_kJ_per_mol": -1687.0, "B3LYP-D4_zero_point_energy_kJ_per_mol": 930.4, "symmetry_number": 3.0, "searched": {"relaxations by the learned potential": 924, "constitutions ranked by DFT": 43, "forms that DFT began to relax": 27}, "other_forms": [{"form": "[Fe(C₂H₈N₂)₂(C₂H₉N₂)(OH)]³⁺", "spin": "doublet", "shape": "octahedral", "donors": {"amine N of C₂H₈N₂": 4, "amine N of C₂H₉N₂": 1, "OH": 1}, "the_ligands'_movable_protons_are_on": {"amine N": 1}, "free_energy_above_it_with_no_outer_waters_kJ_per_mol": {"ωB97M-V": 32.0, "PBE0-D3(BJ)": 30.5, "r²SCAN-D4": 22.0, "LC-ωPBE-D3(BJ)": 38.0}}, {"form": "[Fe(C₂H₈N₂)₃]³⁺", "spin": "sextet", "shape": "octahedral", "donors": {"amine N of C₂H₈N₂": 6}, "free_energy_above_it_with_no_outer_waters_kJ_per_mol": {"ωB97M-V": 25.9, "PBE0-D3(BJ)": -5.4, "r²SCAN-D4": 35.7, "LC-ωPBE-D3(BJ)": 39.2}}], "B3LYP-D4_harmonic_wavenumbers_cm⁻¹": "135 136 147 151 156 194 230 243 252 278 310 320 332 358 360 423 428 448 480 481 511 560 565 587 678 693 727 738 755 781 887 889 894 904 904 908 1008 1010 1019 1020 1025 1026 1077 1077 1081 1110 1123 1126 1134 1143 1166 1192 1198 1230 1281 1282 1286 1320 1320 1326 1334 1339 1341 1384 1386 1391 1424 1426 1431 1478 1481 1481 1488 1489 1498 1581 1586 1588 1596 1599 1605 3078 3079 3080 3080 3080 3082 3132 3135 3136 3142 3145 3146 3458 3459 3459 3460 3460 3464 3519 3521 3521 3522 3523 3523", "B3LYP-D4_atoms_Å": "Fe 0.000 0.000 0.000; N 1.202 1.390 -0.820; C 0.419 2.272 -1.728; C -0.605 1.406 -2.433; N -1.317 0.623 -1.387; H 1.653 1.952 -0.090; H 1.972 0.956 -1.338; H 1.080 2.781 -2.444; H -0.079 3.037 -1.115; H -1.312 2.012 -3.017; H -0.113 0.698 -3.115; H -2.056 1.200 -0.973; H -1.803 -0.171 -1.816; N 0.718 -1.429 -1.219; C 1.662 -2.311 -0.479; C 2.441 -1.438 0.483; N 1.453 -0.628 1.244; H 1.189 -1.023 -2.033; H -0.050 -1.988 -1.608; H 1.071 -3.057 0.071; H 2.327 -2.842 -1.175; H 3.102 -0.749 -0.063; H 3.059 -2.041 1.164; H 1.075 -1.185 2.016; H 1.922 0.167 1.691; N -1.301 -1.277 0.856; C -1.811 -0.707 2.131; C -2.006 0.780 1.922; N -0.755 1.318 1.323; H -0.909 -2.208 1.024; H -2.085 -1.426 0.212; H -2.748 -1.197 2.433; H -1.060 -0.892 2.911; H -2.830 0.967 1.219; H -2.239 1.292 2.867; H -0.062 1.472 2.062; H -0.933 2.244 0.923", "its_clusters_with_outer_waters": [{"hydrogen_bonds_given_to_the_outer_waters": 8, "hydrogen_bonds_taken_from_them": 0, "ωB97M-V_charge_on_them_e": 0.31, "B3LYP-D4_bonds_to_the_centre_Å": {"amine N of C₂H₈N₂": [2.002, 2.005, 2.009, 2.012, 2.013, 2.013]}, "ωB97M-V_chemical_potential_less_that_with_no_outer_waters_kJ_per_mol": -18.4}], "the_first_cluster's_B3LYP-D4_atoms_Å": "Fe 0.000 0.000 0.000; N 1.047 1.304 -1.114; C 0.120 2.116 -1.941; C -1.021 1.221 -2.384; N -1.543 0.532 -1.177; H 1.602 1.940 -0.526; H 1.704 0.811 -1.731; H 0.644 2.554 -2.803; H -0.262 2.939 -1.321; H -1.814 1.797 -2.883; H -0.663 0.455 -3.086; H -2.210 1.139 -0.694; H -2.062 -0.314 -1.454; N 0.457 -1.507 -1.241; C 1.457 -2.401 -0.608; C 2.423 -1.520 0.163; N 1.624 -0.599 1.006; H 0.850 -1.144 -2.118; H -0.401 -2.018 -1.492; H 0.934 -3.086 0.072; H 1.980 -3.003 -1.366; H 3.024 -0.915 -0.530; H 3.111 -2.119 0.779; H 1.374 -1.070 1.880; H 2.207 0.205 1.298; N -1.138 -1.182 1.165; C -1.477 -0.486 2.431; C -1.663 0.986 2.125; N -0.487 1.425 1.336; H -0.691 -2.078 1.399; H -2.002 -1.429 0.673; H -2.378 -0.918 2.889; H -0.640 -0.623 3.127; H -2.566 1.145 1.518; H -1.764 1.577 3.045; H 0.308 1.565 1.967; H -0.664 2.346 0.926; O 1.593 -1.674 4.067; H 1.562 -0.688 4.112; H 2.533 -1.901 4.135; O -0.188 4.485 1.726; H -0.268 5.445 1.828; H -0.142 4.123 2.648; O 0.100 -3.478 2.628; H 0.729 -4.083 2.210; H 0.642 -2.843 3.154; O 1.603 1.106 4.189; H 2.206 1.340 3.430; H 2.127 1.276 4.987; O -2.616 -3.920 2.660; H -1.637 -3.814 2.686; H -2.774 -4.867 2.795; O -3.762 -2.914 0.389; H -3.350 -3.288 1.209; H -4.427 -2.282 0.699; O -2.352 -2.249 -1.862; H -2.772 -2.628 -2.647; H -2.898 -2.546 -1.095; O 2.231 -0.319 -3.331; H 3.063 -0.804 -3.434; H 2.035 0.030 -4.214; O -0.013 3.381 4.220; H -0.888 3.132 4.555; H 0.505 2.541 4.206; O 3.111 1.657 2.046; H 2.813 2.432 1.510; H 4.088 1.730 2.142; O 2.068 3.617 0.486; H 2.621 4.366 0.221; H 1.268 4.008 0.924; O 5.859 1.860 2.319; H 6.345 1.182 1.822; H 6.168 1.758 3.233"}], "notes_on_the_results": {"doubts": ["C₂H₈N₂: In a cluster with outer waters: It has an imaginary wavenumber of 102i cm⁻¹, which was counted as real, so it may not be a minimum."]}, "run_times": ["a search by a learned potential (OrbMol-v2, with a cheap continuum), with single points by B3LYP-D4 in C-PCM water in PySCF, 3 runs (37 to 40 atoms): 444 to 848 s each on 16 vCPUs (AMD EPYC, Intel Xeon).", "relaxation of the likeliest forms by B3LYP-D4 in C-PCM water, in PySCF, 11 runs (34 to 46 atoms): 675 to 3,734 s each on 16 vCPUs (AMD EPYC, Intel Xeon).", "a search by a learned potential (OrbMol-v2, with a cheap continuum), with single points and forces by B3LYP-D4 in C-PCM water in PySCF, 6 runs (37 to 46 atoms): 870 to 2,368 s each on 16 vCPUs (AMD EPYC, Intel Xeon).", "a search by a learned potential (OrbMol-v2, with a cheap continuum and a closed-shell stand-in for the centre), with single points and forces by B3LYP-D4 in C-PCM water in PySCF, 2 runs (37 to 46 atoms): 1,234 to 2,072 s each on 16 vCPUs (AMD EPYC).", "a search by a learned potential (OrbMol-v2, with a cheap continuum), with single points by B3LYP-D4 in C-PCM water in PySCF, 2 runs (3 to 12 atoms): 18 to 60 s each on 8 vCPUs (AMD EPYC).", "relaxation of the likeliest forms by B3LYP-D4 in C-PCM water, in PySCF, 2 runs (3 to 12 atoms): 17 to 76 s each on 4 vCPUs (AMD EPYC).", "vibrations by B3LYP-D4 in C-PCM water, in PySCF, 2 runs (3 to 12 atoms): 5 to 132 s each on 4 vCPUs (AMD EPYC).", "def2-TZVPD single points in PySCF, in four functionals in SMD water, and in ωB97M-V also in C-PCM and a vacuum, 9 runs (3 to 31 atoms): 11 to 2,282 s each on 4 vCPUs (AMD EPYC, Intel Xeon).", "def2-TZVPD single points in PySCF, in four functionals in SMD water, and in ωB97M-V also in C-PCM and a vacuum, 21 runs (34 to 43 atoms): 1,141 to 2,624 s each on 8 vCPUs (AMD EPYC, Intel Xeon).", "vibrations by B3LYP-D4 in C-PCM water, in PySCF, 6 runs (34 to 40 atoms): 969 to 2,602 s each on 32 vCPUs (AMD EPYC, Intel Xeon).", "vibrations by B3LYP-D4 in C-PCM water, in PySCF, 2 runs (31 atoms): 2,064 to 2,163 s each on 16 vCPUs (AMD EPYC).", "a search of outer waters by a learned potential (OrbMol-v2, with a cheap continuum), 8 runs (48 to 73 atoms): 456 to 1,805 s each on 32 vCPUs (AMD EPYC, Intel Xeon).", "relaxation with outer waters by B3LYP-D4 in C-PCM water, in PySCF, 5 runs (67 to 73 atoms): 1,731 to 3,033 s each on 32 vCPUs (AMD EPYC, Intel Xeon).", "def2-TZVPD single points in PySCF, in three functionals in SMD water, 5 runs (67 to 73 atoms): 1,422 to 2,436 s each on 32 vCPUs (AMD EPYC, Intel Xeon).", "vibrations with outer waters by B3LYP-D4 in C-PCM water, in PySCF, 15 runs (48 to 73 atoms): 1,394 to 4,997 s each on 32 vCPUs (AMD EPYC, Intel Xeon).", "relaxation with outer waters by B3LYP-D4 in C-PCM water, in PySCF, 3 runs (48 atoms): 734 to 1,024 s each on 16 vCPUs (AMD EPYC).", "def2-TZVPD single points in PySCF, in three functionals in SMD water, 3 runs (48 atoms): 549 to 678 s each on 16 vCPUs (AMD EPYC).", "def2-TZVPD single points in PySCF, in four functionals in SMD water, and in ωB97M-V also in C-PCM and a vacuum (46 atoms): 1,543 s on 16 vCPUs (AMD EPYC)."]}